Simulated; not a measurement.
{"formula": "Zr4PtAu", "space_group": "P4/mcc", "property": "electric field gradients and quadrupole couplings", "method": {"name": "r²SCAN", "program": "dft", "known_error": "These runs use's own PAW data, which differ from the ground state's."}, "notes": ["The gradients are for atoms at rest. Vzz is the tensor's principal value of largest size. A coupling is the size of eQVzz/h, for the isotope's tabulated quadrupole moment Q (Stone, IAEA, INDC(NDS)-0833, 2021).", "Spin–orbit coupling is left out, which can move the gradients at and beside Pt and Au. In our tests it moved some heavy elements' by next to nothing, and Bi's in Bi₂Se₃ by over half.", "We haven't compared a gradient at Pt with measurement, so the known error doesn't cover it."], "caution": "Some of these results are doubtful; see the notes after them.", "structure": {"cell": {"a": 6.727, "c": 5.507}, "sites": [["Zr", "8m", 0.1527, 0.3384, 0], ["Pt", "2a", 0, 0, 0.25], ["Au", "2c", 0.5, 0.5, 0.25]], "relaxed_in": "r²SCAN", "starting_structure": "a calculated one from the Alexandria database"}, "values": {"sites": {"Zr": {"Vzz_1e21_V_per_m2": 7.01, "asymmetry": 0.41, "isotope": "91Zr", "quadrupole_coupling_size_MHz": 29.8, "highest_NQR_line_MHz": 8.67}, "Pt": {"Vzz_1e21_V_per_m2": -8.68, "asymmetry": 0.0}, "Au": {"Vzz_1e21_V_per_m2": 4.79, "asymmetry": 0.0, "Vzz_axis": "along c (towards a neighbouring Au)", "isotope": "197Au", "quadrupole_coupling_size_MHz": 63.4, "highest_NQR_line_MHz": 31.7}}}, "ground_state": {"method": "r²SCAN", "program": "dft", "energy_above_hull_meV_per_atom": 40, "magnetic_order": "none"}, "notes_on_the_results": {"notes": ["At Au, a coarser mesh of k-points changes the gradient by 13%.", "By Löwdin's projections in the DFT code, Au's d orbitals hold 9.49 electrons, and dxy + dx²−y² − (dxz + dyz)/2 − dz² is 0.00, with z along the axis of Vzz. These counts move charge from anions to cations, so they compare only between sites with like neighbours, and to about 0.03 electron. A positive imbalance makes Vzz more positive, but uneven p orbitals, which aren't counted, often outweigh it.", "The gradient at Pt is what is left of large parts that cancel.", "The gradient at Au is less sure than the known error says. Those of linear gold(I) were 11 to 38% too small, and those of square-planar gold(III) up to 1.9 mm/s off, most of all where the measured one is near zero.", "At Zr and Pt, a coarser mesh of k-points may change the gradient by up to a quarter, or by 0.04 × 10²¹ V/m² where it is small."]}, "run_times": {"this_property": ["r²SCAN single point with electric field gradients (12 atoms, 768 k-points): 93 s on 4 vCPUs (Intel Xeon).", "r²SCAN single point with electric field gradients on a coarser k-mesh as a check (12 atoms, 360 k-points): 18 s on 4 vCPUs (Intel Xeon).", "r²SCAN single point (12 atoms, 360 k-points): 30 s on 4 vCPUs (AMD EPYC).", "Together these used 9.4 vCPU-minutes."]}}